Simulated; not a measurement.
{"fragment": "I", "formula": "I", "covered_by": "O*, 18 in the cell, or 14.5 a nm²", "face": "tetragonal MoSi₂(112)", "about": "Part of a network of reactions for the thermal atomic layer deposition of MoSi2 on itself. The slab was cut from the crystal at rev-vdW-DF2's lattice (a = 3.215, c = 7.867 Å), and is 8.3 Å thick, with its lowest 57% of atoms held and Si outermost. In rev-vdW-DF2 it had the lowest surface energy of 19 endings of 9 low-index faces that aren't polar, each in its smallest cell, at chemical potentials midway between those of the film's equilibria with its two neighbouring solids. In rev-vdW-DF2's tests of this slab with Cl, CO and an adatom, a finer k-mesh than the energies' moved an energy of adsorption by up to 0.02 eV (1.8%), a wider cell (where the site was the same) by 0.03 eV (2.3%), and more held layers by 0.09 eV (7.4%), where the percentages are of those energies' mean size. Its outer atoms shift off their symmetric places, in patterns that lie within 0.02 eV a cell of one another. The film is taken to be this form of the crystal, though it may grow in another, or be amorphous.", "method": "Plane-wave PAW DFT in our DFT code. rev-vdW-DF2 made the structures and vibrations, from starts that learned potentials proposed, and r²SCAN+rVV10, optB88-vdW and RPBE are single points on those structures. optB88-vdW is close kin to rev-vdW-DF2, so their agreement shows little. RPBE has no dispersion, so it binds large fragments too weakly, to the slab and to each other. A star marks what is adsorbed. Energies are electronic, with no zero-point energy unless they say so. PET-MAD ran with D3 dispersion. The slab is Mo24Si60, with its lowest 48 atoms held, in a cell of 1.24 nm² by 25 Å, with a dipole correction. Its k-mesh is 2×2 shifted for structures and 3×3 for energies, which are extrapolated from a Gaussian smearing of 0.2 eV. Each energy had a search for lower electronic states. rev-vdW-DF2's also tested for a magnet, and the other methods have spin only where it found one. In a bond or a structure the slab's atoms are marked (s) and the layer's (l), and z is from the slab's highest atom under the layer alone. Atoms count as bonded within 1.22 times the sum of their covalent radii plus 0.1 Å, and hollows of different stacking aren't told apart. Wavenumbers are with the slab held still, so by the reduced mass the stretch of a bond to one of its atoms is too low, by up to about half where that atom is much the lighter. The layer is held still too, so the stretch of a heavy atom's bond to one of its light atoms can be several times too low. The layer's copies are spectators, and whatever the equation names is added to them. Every structure has that same count, which stay whole on the slab but are arranged anew, and its energy is taken against the layer alone, as its own search arranged it, which needn't be the lowest way. What is added can squeeze the spectators into the rest of a small cell, which can cost more than on a wide face at this coverage. Only a metal atom that is added, bare or in a complex, may bond to spectators, and not if one of its ligands is their like. Any other bond to one counts as another species, and so as another step. Whether such a layer would form, or last at a process's temperature, isn't tested here.", "the_layer_alone_in_rev-vdW-DF2": {"copies_by_their_bonds": {"O to 2 Si": 11, "O to 1 Mo and 2 Si": 6, "O to 1 Mo and 1 Si": 1}, "it_rebuilds_the_face": "It moves atoms of the slab by up to about 1.6 Å."}, "known_errors": ["Against 9 binding energies of H, O and small molecules on Ru, Rh and Ir, derived from measurements, the mean absolute error was 0.33 eV (29% of the mean size) in rev-vdW-DF2, 0.49 (43%) in r²SCAN+rVV10, 0.33 (29%) in optB88-vdW and 0.29 (25%) in RPBE. In rev-vdW-DF2, all of them were too strong. RPBE's error is mostly that of NH₃ and two alkanes, which it binds too weakly or not at all. In rev-vdW-DF2, 7 differences between them of over 0.2 eV (0.61 on average) were 25% off, and 100% had the right sign. So rev-vdW-DF2 missed our pass mark (0.2 eV and 25%, with differences under 50% off and 85% right in sign). Trends between faces are barely tested. No measured case had a halogen, a precursor or a large ligand, or was on Mo or a compound.", "That check is of clean faces. Among spectators only two values were checked, water's binding among O on Ru and CO's barrier to burning among O on Rh (with 0.44 of a layer, against the measured 0.5), and the mean absolute error was 0.18 eV (20% of the mean size) in rev-vdW-DF2, 0.33 (37%) in r²SCAN+rVV10, 0.18 (21%) in optB88-vdW and 0.27 (30%) in RPBE. These are too few for a pass.", "A lower arrangement may exist. A fragment that is no step's reactant has seldom had such a start.", "Of 161 random states and tops on covered faces, a search twice as long from another seed found one lower by over 0.1 eV for 29 (18%), by 1.12 eV at most, and only a higher one for 25. It found one for 1 of the 2 that had none.", "In 14 random cases with no spin in the narrower cells, VASP's r²SCAN+rVV10 gave the saddles' heights over their two ends within 0.008 eV of this program's on average (1.0% of their mean size), and 0.04 eV at worst."], "search": "The learned potential PET-MAD relaxed 62 starts, and then 32 changes to the lowest. Some were set aside, as one of the slab's atoms left its site (14 starts). Another learned potential relaxed the lowest again. DFT relaxed 2 of the proposed structures. The given state is from one that was taken from the path of a step.", "reaction": "I(g) → I*", "its_energy_eV": {"covered": {"rev-vdW-DF2": -3.61, "r²SCAN+rVV10": -4.03, "optB88-vdW": -3.61, "RPBE": -3.29, "range": "0.74 eV, 20% of their mean size (0.42 eV without RPBE)", "signs": "agree"}, "clean": {"rev-vdW-DF2": -2.72, "r²SCAN+rVV10": -2.79, "optB88-vdW": -2.73, "RPBE": -2.32}}, "rise_from_the_clean_face_eV": {"rev-vdW-DF2": -0.89, "r²SCAN+rVV10": -1.24, "optB88-vdW": -0.88, "RPBE": -0.97, "range": "0.36 eV, 36% of their mean size (0.36 eV without RPBE)", "signs": "agree"}, "in_rev-vdW-DF2": {"bonded": "I to 1 Si", "bonded_on_the_clean_face": "I to 1 Si", "bonds_to_the_slab_Å": {"I1–Si(s)": [2.4]}, "bader_charge_e": -0.48, "work_function_eV": {"the_layer_alone": 6.11, "with_it": 5.66}, "to_the_nearest_spectators_Å": ["I1–O(l) 3.37", "I1–O(l) 3.42", "I1–O(l) 3.44"], "structure_Å": "I1 0.00 0.00 2.54; Si(s) 0.04 0.02 0.15; O(l) 1.25 0.92 -0.45; O(l) 0.06 -1.55 -0.51; O(l) -1.42 0.46 -0.55"}, "notes_on_the_results": {"doubts": ["I*, with the layer, moves an atom of the slab by about 1.91 Å, so it doesn't simply lie on the face as that was cut."]}, "run_times": ["a search for a fragment's layers with the learned potential PET-MAD (105 atoms): 2,355 s on 16 vCPUs (AMD EPYC).", "anneals by molecular dynamics, and relaxations with a learned potential, and not DFT (102 atoms): 101 s on one shared H100.", "relaxations with a learned potential, and not DFT, 2 runs (102 to 103 atoms): 1 s each on one shared H100.", "rev-vdW-DF2 relaxation of a slab in our DFT code, 6 runs (102 to 103 atoms): 59 to 136 s each on 16 vCPUs (AMD EPYC, Intel Xeon).", "rev-vdW-DF2 single point on a slab in our DFT code, with a search for lower electronic states, 5 runs (102 to 103 atoms): 22 to 619 s each on 16 vCPUs (AMD EPYC, Intel Xeon).", "a search for a fragment's poses with the learned potential PET-MAD (85 atoms): 69 s on 16 vCPUs (AMD EPYC).", "a search for a fragment's poses among spectators with the learned potential PET-MAD (103 atoms): 1,013 s on 16 vCPUs (Intel Xeon).", "r²SCAN+rVV10 single point on a slab in our DFT code, with a search for lower electronic states, 3 runs (102 to 103 atoms): 130 to 142 s each on 16 vCPUs (AMD EPYC).", "optB88-vdW single point on a slab in our DFT code, with a search for lower electronic states, 3 runs (102 to 103 atoms): 37 to 121 s each on 16 vCPUs (AMD EPYC, Intel Xeon).", "RPBE single point on a slab in our DFT code, with a search for lower electronic states, 3 runs (102 to 103 atoms): 32 to 110 s each on 16 vCPUs (AMD EPYC, Intel Xeon).", "rev-vdW-DF2 force constants of an adsorbate by finite differences in our DFT code (103 atoms): 165 s on 16 vCPUs (Intel Xeon)."]}